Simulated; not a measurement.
{"step": "CCHCHCHCC* + O* → CCCHCHCC* + OH*", "face": "Mo(321)", "about": "Part of a network of reactions for the thermal atomic layer deposition of Mo on itself. The slab was cut from the crystal at rev-vdW-DF2's lattice (a = 3.149 Å), and is 8.2 Å thick, with its lowest 45% of atoms held. It has narrow (110) terraces, between close-packed steps. In rev-vdW-DF2's tests of this slab with Cl, CO and an adatom, a finer k-mesh than the energies' moved an energy of adsorption by up to 0.02 eV (0.9%), a wider cell (where the site was the same) by 0.010 eV (0.5%), and more held layers by 0.007 eV (0.4%), where the percentages are of those energies' mean size.", "method": "Plane-wave PAW DFT in our DFT code. rev-vdW-DF2 made the structures and vibrations, from starts that learned potentials proposed, and r²SCAN+rVV10, optB88-vdW and RPBE are single points on those structures. optB88-vdW is close kin to rev-vdW-DF2, so their agreement shows little, and RPBE has no dispersion, so it binds large fragments too weakly. A star marks what is adsorbed. Each fragment is alone in its cell on a clean face, where a film that grows is crowded and rough. Energies are electronic, with no zero-point energy unless they say so. The slab is Mo66, with its lowest 30 atoms held, in a cell of 1.11 nm² by 25 Å, with a dipole correction. Its k-mesh is 2×2 shifted for structures and 3×3 for energies, which are extrapolated from a Gaussian smearing of 0.2 eV. Each energy had a search for lower electronic states. rev-vdW-DF2's also tested for a magnet, and the other methods have spin only where it found one. Wavenumbers are with the slab held still, so by the reduced mass the stretch of a bond to one of its atoms is too low, by up to about half where that atom is much the lighter. Reactants and products are each at their lowest found, and apart, from runs that aren't among those timed here. Atoms count as bonded within 1.22 times the sum of their covalent radii plus 0.1 Å, and hollows of different stacking aren't told apart.", "search": "The learned potential PET-MAD began 18 scans and 40 guesses with the bonds half made, and refined the lowest, which it also tried at 24 other places. Another learned potential climbed from 32 copies of the lowest tops. DFT tried 4 of the lowest paths, and a lower one may exist. Moves between sites and conformers are taken to be faster than the step. One calculator jumped between all these structures, which is the likely cause of any warning on its trajectory's energy.", "known_errors": ["Against 15 barriers of small molecules on Ru, Rh, Ir and NiAl, derived from measurements (three are those of functionals that match molecular beams, one of them RPBE), the mean absolute error was 0.41 eV (46% of the mean size) in rev-vdW-DF2, 0.50 (55%) in r²SCAN+rVV10, 0.35 (39%) in optB88-vdW and 0.16 (18%) in RPBE. On average rev-vdW-DF2 put the 7 from the gas 0.56 eV (77%) too low, the 5 splittings on the surface 0.29 eV (31%) too low and the 3 recombinations 0.28 eV (22%) too high. In rev-vdW-DF2, 29 differences between them of over 0.2 eV (0.87 on average) were 58% off, and 86% had the right sign. So rev-vdW-DF2 missed our pass mark (0.2 eV and 25%, with differences under 50% off and 85% right in sign). RPBE met it. Trends between faces are barely tested. No measured case had a halogen, a precursor or a large ligand, or was on Mo or a silicide.", "A random 162 steps were searched again on PET-MAD alone, about three times as hard and from another seed. In rev-vdW-DF2 its top was over 0.1 eV lower (about 14% of a typical barrier) in 24, and that much higher in 11. Only 10 of the lower ones were converged saddles that lead to the products, and those were at most 0.5 eV lower.", "As a test of the program alone, VASP made r²SCAN+rVV10 single points on the same structures for 1099 steps of smaller fragments without spin. Its barriers differed from our DFT code's by a mean 0.004 eV (0.6% of their mean size), and by at most 0.03."], "outcome": "The top is a saddle that was converged on DFT's forces, with a negative curvature along its mode. DFT relaxations from its two sides gave the structures before and after it. Those could stop at 0.05 eV/Å, so either may be a shelf and no true minimum.", "top_above_the_reactants_eV": {"rev-vdW-DF2": 1.63, "r²SCAN+rVV10": 1.7, "optB88-vdW": 1.71, "RPBE": 1.81, "range": "0.18 eV, 11% of their mean size (0.08 eV without RPBE)"}, "reaction_energy_eV": {"rev-vdW-DF2": 0.65, "r²SCAN+rVV10": 0.57, "optB88-vdW": 0.61, "RPBE": 0.34, "range": "0.31 eV, 57% of their mean size (0.08 eV without RPBE)", "signs": "agree"}, "rates": {"about": "By transition-state theory, at kT/h over the highest in free energy of the top and the two sides, with no tunnelling, diffusion or count of equivalent paths. Where two fragments meet, a constant is per site, and is to be multiplied by both coverages. The adsorbate's atoms vibrate harmonically on a rigid slab, with imaginary modes and those under 50 cm⁻¹ raised to that, which understates the entropy of what is loosely bound.", "°C": [200, 300, 400], "forward": {"rev-vdW-DF2_zero_point_change_to_the_top_eV": -0.15, "rev-vdW-DF2_prefactor_over_the_top_at_300_°C_per_s": "8.2e+12", "log10_rate_constant_per_s": {"rev-vdW-DF2": [-3.0, -0.1, 1.8], "r²SCAN+rVV10": [-3.7, -0.7, 1.3], "optB88-vdW": [-3.7, -0.8, 1.3], "RPBE": [-4.8, -1.7, 0.5], "range": [1.8, 1.6, 1.3], "range_without_RPBE": [0.7, 0.7, 0.5]}}, "backward": {"rev-vdW-DF2_zero_point_change_to_the_top_eV": -0.12, "rev-vdW-DF2_prefactor_over_the_top_at_300_°C_per_s": "1.7e+12", "log10_rate_constant_per_s": {"rev-vdW-DF2": [3.0, 4.6, 5.7], "r²SCAN+rVV10": [1.5, 3.3, 4.6], "optB88-vdW": [1.9, 3.7, 4.9], "RPBE": [-2.1, 0.4, 2.1], "range": [5.1, 4.2, 3.6], "range_without_RPBE": [1.5, 1.3, 1.1]}}}, "in_rev-vdW-DF2": {"apart": {"CCHCHCHCC*": "C to 3 Mo; C to 4 Mo (×2); C to 1 Mo (×2); C to 2 Mo", "O*": "O to 3 Mo", "CCCHCHCC*": "C to 3 Mo (×4); C to 1 Mo (×2)", "OH*": "O to 2 Mo"}, "along_the_path": {"before": {"eV_against_the_top_on_the_structures_mesh": -1.21, "parting_C7–H8_Å": 1.1, "forming_H8–O10_Å": 2.13, "bonded": "C to 4 Mo; C to 3 Mo (×2); C to 1 Mo (×3); O to 3 Mo"}, "top": {"eV_against_the_top_on_the_structures_mesh": 0.0, "parting_C7–H8_Å": 1.6, "forming_H8–O10_Å": 1.14, "bonded": "C to 4 Mo; C to 3 Mo (×3); C to 1 Mo (×2); H to 1 Mo; O to 3 Mo"}, "after": {"eV_against_the_top_on_the_structures_mesh": -0.34, "parting_C7–H8_Å": 2.79, "forming_H8–O10_Å": 0.98, "bonded": "C to 4 Mo; C to 3 Mo (×3); C to 1 Mo (×2); O to 3 Mo"}}, "at_the_top": {"bonds_to_the_slab_Å": {"C1–Mo(s)": [2.09, 2.19, 2.21, 2.25], "C2–Mo(s)": [2.25, 2.31, 2.65], "C3–Mo(s)": [2.45], "C5–Mo(s)": [2.3], "C7–Mo(s)": [2.31, 2.46, 2.6], "H8–Mo(s)": [2.08], "C9–Mo(s)": [2.06, 2.12, 2.16], "O10–Mo(s)": [2.08, 2.2, 2.2]}, "own_bonds_Å": {"C1–C2": 1.44, "C2–C3": 1.47, "C3–C5": 1.42, "C5–C7": 1.45, "C7–C9": 1.43, "H8–O10": 1.14}, "bader_charge_e": -3.52, "bader_charges_e": {"C1": -0.93, "C2": -0.42, "C3": -0.14, "C5": -0.17, "C7": -0.46, "C9": -0.81, "O10": -1.15}, "work_function_eV": {"clean": 4.45, "with_it": 4.3}, "d_band_centre_of_the_bonded_atoms_when_clean_eV": -0.2, "largest_move_of_a_slab_atom_Å": 0.26, "wavenumbers_cm-1": "1029i 179 230 259 303 306 346 378 399 411 451 460 475 494 550 614 721 774 806 919 983 1055 1108 1176 1223 1332 1351 1493 3015 3045", "structure_Å": "C1 0.00 0.00 0.08; C2 -0.75 1.12 0.58; C3 -1.67 0.82 1.69; H4 -1.32 0.12 2.46; C5 -2.92 1.45 1.86; H6 -3.53 1.21 2.74; C7 -3.38 2.49 0.95; H8 -4.64 3.46 1.13; C9 -2.46 3.38 0.33; O10 -5.59 3.94 0.73; Mo(s) -1.36 0.75 -1.54; Mo(s) 0.76 -1.13 -1.50; Mo(s) 1.58 1.32 -0.66; Mo(s) -1.30 -1.79 0.02; Mo(s) -0.53 3.14 -0.52; Mo(s) -3.36 0.04 0.10; Mo(s) -3.34 2.64 -1.50; Mo(s) -5.40 1.87 0.03; Mo(s) -2.38 5.16 -0.70; Mo(s) -5.34 4.58 -1.36; Mo(s) -7.55 3.75 0.05"}}, "run_times": ["a search for a fragment's poses with the learned potential PET-MAD (75 atoms): 448 s on 16 vCPUs (AMD EPYC).", "a search for a step's saddles with the learned potential PET-MAD (76 atoms): 963 s on 16 vCPUs (Intel Xeon).", "rev-vdW-DF2 search for a saddle and its ends in our DFT code, with the learned potential PET-MAD choosing the steps, 2 runs (76 atoms): 358 to 809 s each on 16 vCPUs (AMD EPYC).", "rev-vdW-DF2 relaxation of a slab in our DFT code (66 atoms): 29 s on 16 vCPUs (AMD EPYC).", "rev-vdW-DF2 single point on a slab in our DFT code, with a search for lower electronic states, 3 runs (66 to 76 atoms): 16 to 524 s each on 16 vCPUs (AMD EPYC).", "r²SCAN+rVV10 single point on a slab in our DFT code, with a search for lower electronic states, 2 runs (66 to 76 atoms): 117 to 266 s each on 16 vCPUs (AMD EPYC).", "optB88-vdW single point on a slab in our DFT code, with a search for lower electronic states, 2 runs (66 to 76 atoms): 36 to 120 s each on 16 vCPUs (AMD EPYC).", "RPBE single point on a slab in our DFT code, with a search for lower electronic states, 2 runs (66 to 76 atoms): 34 to 45 s each on 16 vCPUs (AMD EPYC).", "searches for saddles and their ends with a learned potential, and not DFT (76 atoms): 19 s on one shared H100.", "rev-vdW-DF2 force constants of an adsorbate by finite differences in our DFT code, 2 runs (76 atoms): 378 to 559 s each on 16 vCPUs (AMD EPYC)."]}